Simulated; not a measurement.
{"formula": "PbBPO5", "space_group": "P3_121", "property": "surface energy and band edges", "of": {"face": "(1 1 -2 0)", "terminations": ["2 B, with 4 O at 0.22 Å beneath it as cut", "2 O, with 4 O at 0.83 Å beneath it as cut"]}, "method": {"name": "r²SCAN on a slab", "program": "dft"}, "notes": ["The cut breaks 12.1 Pb–O (2.53 to 2.81 Å) and 2.4 B–O (1.51 Å) bonds per nm², for the two new faces together.", "The slab's two sides differ, so its energy and stress are their means, and any pair of numbers is in the order of the terminations.", "The slab is bare and stoichiometric. A learned potential (PET-OMat) chose its cut.", "The values leave out spin–orbit coupling.", "The remaining notes are on the crystal's structure and ground state.", "The gap in r²SCAN is typically 20 to 30% too narrow, by our tests.", "With spin–orbit coupling a gap in r²SCAN is usually too narrow, so it needn't be nearer the real one than the gap without."], "caution": "Some of these results are doubtful; see the notes after them.", "values": {"mean_surface_energy_J_per_m2": null, "ionisation_energy_eV": null, "electron_affinity_eV": null}, "structure": {"cell": {"a": 6.929, "c": 6.875}, "sites": [["Pb", "3a", 0.3897, 0, "1/3"], ["B", "3a", 0.902, 0, "1/3"], ["P", "3b", 0.4009, 0, "5/6"], ["O", "3b", 0.9564, 0, "5/6"], ["O", "6c", 0.1381, 0.5824, 0.3102], ["O", "6c", 0.1473, 0.3328, 0.0396]], "relaxed_in": "r²SCAN", "starting_structure": "a calculated one from the Materials Project", "slab": {"atoms": 120, "thickness_A": 17.3, "surface_cell": {"a": 6.87, "b": 12.0, "gamma": 90.0}}}, "ground_state": {"method": "r²SCAN", "program": "dft", "energy_above_hull_meV_per_atom": 0, "magnetic_order": "none"}, "notes_on_the_results": {"notes": ["As cut, the slab has an electric field inside, from a polar cut or from charge that passes between its sides, and it wasn't relaxed. Another termination of this face needn't have one. Such a field tilts a slab's levels, and makes its energy depend on its thickness. So its figures are unreliable, and none is given as a value."], "on_the_method": {"known_error": "None applies, since it gives no value."}}, "run_times": {"this_property": ["The learned potential PET-OMat, first guess at the structure, which DFT may not use (24 atoms): 10 s on 4 vCPUs (AMD EPYC).", "The learned potential PET-OMat, screening and relaxations of candidate slabs, 5 runs (at most 128 atoms): from 3.2 min (1 face) to 15 min (12 faces) on 16 vCPUs, summing to 30 min.", "r²SCAN relaxation in a fixed cell, 4 runs (cell with vacuum): from 22 s (48 atoms, 9 k-points, 8 steps) to 3.9 min (192 atoms, 3 k-points, 14 steps) on 16 vCPUs, summing to 7.0 min.", "r²SCAN single point, 7 runs: from 16 s (24 atoms, 36 k-points) to 70 s (24 atoms, 72 k-points) on 4 vCPUs, summing to 4.2 min.", "r²SCAN single point, 10 runs: from 20 s (72 atoms, 9 k-points, cell with vacuum) to 6.6 min (144 atoms, 36 k-points, cell with vacuum) on 16 vCPUs (AMD EPYC), summing to 22 min.", "r²SCAN single point (120 atoms, 6 k-points, cell with vacuum): 5 s on one H100 GPU.", "r²SCAN single point with band energies, 2 runs (cell with vacuum): 39 s (72 atoms, 9 k-points, bands at 16 k-points) and 5.5 min (192 atoms, 6 k-points, bands at 11 k-points) on 16 vCPUs (AMD EPYC).", "r²SCAN single point with band energies, 2 runs (24 atoms, bands at 1 k-point): 10 s (18 k-points) and 10 s (3×3×3 k-mesh) on 4 vCPUs (AMD EPYC).", "HSE06 single point with band energies (24 atoms, 18 k-points, bands at 2 k-points): 23 s on 16 vCPUs (AMD EPYC).", "HSE06 single point (48 atoms, 4 k-points, cell with vacuum): 36 s on 16 vCPUs (AMD EPYC).", "Together these used 18 vCPU-hours and 5 s of an H100.", "These runs were for 5 cuts of its faces together."]}}